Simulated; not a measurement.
{"formula": "Tl2CuNp3O12", "space_group": "P-1", "property": "magnetic ground state among collinear orders", "method": {"name": "r²SCAN+U (U = 3 eV on Cu)", "program": "dft", "known_error": "It can choose the wrong order, or give one to a crystal that really has none, and on three antiferromagnets of divalent Cu in our tests, r²SCAN with a U made the strongest coupling 1.3 to 1.9 times the measured one."}, "notes": ["The moments are spins alone, and a site's is that within a sphere whose radius is about 0.4 of its atom's shortest bond.", "A label such as Np2 counts that element's sites, in the structure's order.", "The values with spin–orbit coupling rest on a further run, with no atom moved and the spins started along c. All the others leave it out. A small change in an actinide's spin doesn't show that the coupling matters little.", "A partly filled 5f shell has several states in r²SCAN, and a calculation can end in one that is up to 0.1 eV per atom above the lowest, with another gap and another ranking of the magnetic orders.", "The moments on neptunium are the spins alone, without the orbital moment, which opposes the spin and is usually as large or larger. The real moments on neptunium, and their order, may be quite different, or they may vanish.", "r²SCAN puts the filled 5f levels of neptunium too high and the empty ones too low, so the real gap may be much wider than r²SCAN's, as it was by 1.5 to 2 eV in our tests of three dioxides.", "With spin–orbit coupling a gap in r²SCAN+U is usually too narrow, so it needn't be nearer the real one than the gap without.", "Where Cu is beyond divalent, the gap and the moments can be false: r²SCAN with a U gave both to LaCuO₃, whose films are paramagnetic metals (Wang et al., arXiv:2504.07369, 2025).", "With a U, an order of the d orbitals can distort a crystal far more than it really does."], "caution": "Some of these results are doubtful; see the notes after them.", "structure": {"cell": {"a": 7.282, "b": 7.29, "c": 7.78, "alpha": 64.07, "beta": 64.03, "gamma": 65.29}, "sites": [["Tl", "2i", 0.4961, 0.6802, 0.7124], ["Cu", "1a", 0, 0, 0], ["Np", "1b", 0, 0, 0.5], ["Np", "1c", 0, 0.5, 0], ["Np", "1d", 0.5, 0, 0], ["O", "2i", 0.0665, 0.697, 0.045], ["O", "2i", 0.0773, 0.6571, 0.7169], ["O", "2i", 0.0844, 0.074, 0.6426], ["O", "2i", 0.2979, 0.9303, 0.3274], ["O", "2i", 0.299, 0.9577, 0.9323], ["O", "2i", 0.3429, 0.3133, 0.9569]], "relaxed_in": "r²SCAN+U (U = 3 eV on Cu)", "starting_structure": "a calculated one from the Alexandria database"}, "values": {"magnetic_order": "ferromagnetic", "kind_of_order_is_decided_in_this_method": false, "net_moment_μB_per_formula_unit": 2.0, "magnetisation_T": 0.073, "site_moments_μB": {"Cu": 0.69, "Np2": 0.06, "Np3": 0.98, "O1": 0.03, "O6": -0.04}, "with_spin_orbit": {"sizes_of_spin_moments_μB": {"Cu": 0.69, "Np": {"from": 0.01, "to": 0.91}}, "net_spin_moment_μB_per_formula_unit": 1.93}, "without_it_on_the_same_k_points": {"sizes_of_spin_moments_μB": {"Cu": 0.69, "Np": {"from": 0.01, "to": 0.98}}, "net_spin_moment_μB_per_formula_unit": 2.0}, "list_of_orders": [{"order": "parallel spins", "energy_meV_per_magnetic_atom": 0}, {"order": "spins opposed in none of the Cu–Np3 pairs at 3.64 Å, none at 6.65 Å and all at 7.00 Å", "energy_meV_per_magnetic_atom": 0.1}, {"order": "spins opposed in none of the Cu–Np3 pairs at 3.64 Å, all at 6.65 Å and none at 7.00 Å", "energy_meV_per_magnetic_atom": 2.9}, {"order": "spins opposed in none of the Cu–Np3 pairs at 3.64 Å, all at 6.65 Å and half at 7.00 Å", "energy_meV_per_magnetic_atom": 3.0}, {"order": "spins opposed in all of the Cu–Np3 pairs at 3.64 Å, all at 6.65 Å and all at 7.00 Å", "energy_meV_per_magnetic_atom": 21}]}, "ground_state": {"method": "r²SCAN+U", "program": "dft", "energy_above_hull_meV_per_atom": 74}, "notes_on_the_results": {"notes": ["By their coarse meshes of k-points, the list's energies can be several meV off.", "The crystal's relaxation began in space group R-3m with 18 atoms in the primitive cell, and didn't keep that symmetry.", "The magnetic order is undecided, since the lowest states are too close to rank with confidence. One of them has opposed spins and no net moment, and the values are for another. The pairs that O bridges at over 140° are Cu–O–Np at 3.64 Å (142°).", "This is the lowest state found from 12 collinear starts. The list's distances and energies, per magnetic atom, are from rougher runs with fewer k-points, on the structure relaxed from parallel spins. With the full k-points, and relaxed only where that promised a gain, the best other state lies 0.1 meV per magnetic atom higher. The list leaves out further states, from +3.0 up. The atoms that count as magnetic here are all of the Cu and 1/3 of the Np.", "The electrons with a U may settle in several states, and this is the lowest that a search found in this cell. The orbitals with a U have less symmetry than the starting structure, and the atoms were free to follow."]}}